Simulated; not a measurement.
{"material": "amorphous CaO on monolayer WSe₂", "family": "amorphous insulators on monolayer channels", "design": {"channel": "WSe2", "host": "Ca", "guest": null, "share": 0.5, "nitrogen": 0}, "what": "one periodic stack of partly crystallised CaO and monolayer WSe₂, with two interfaces", "formula": "Ca66W12H8O70Se24", "method": "A stack is periodic, with one perfect trigonal prismatic sheet of 12 formula units between the two faces of a film of the insulator. The film was melted and quenched alone by the learned potential PET-MAD, with every mass set to 25 u, and four hydrogens on each face, which extra anions balance (two H₂O in an oxide). Restraints kept it within 21 Å, the anions apart, and each hydrogen on an anion near its face. That potential, with D3's dispersion, laid the sheet on the film and set the stack's height. Then r²SCAN+rVV10 relaxed its atoms for up to about eight steps at Γ, and r²SCAN at one other k-point lined up the sheet and the film's middle by the potentials at their atoms. The insulator's edges are medians over 6 cells of the glass alone, which PET-MAD quenched and r²SCAN relaxed. They are from PBE0 with 1/ε∞ of exact exchange, in one snapshot of PET-MAD's zero-point and 300 K vibrations. The sheet is cut from the 2H crystal, as r²SCAN+rVV10 relaxes that. Its edges are the free sheet's in HSE06, each moved as spin–orbit coupling moves r²SCAN's. The code is our DFT code, but for the crystal, the spin–orbit shifts and the glass's ε∞, which are VASP's.", "check_against_measurements": {"summary": "This method failed its check, against 20 barriers for holes by photoemission on MoS₂ and WS₂ of one or more layers. A change of insulator was 1.31 eV off (root mean square), where 0.5 was allowed and predicting no change gives 1.28. The values were 1.0 eV off, and the worst, one each of TiO₂ and ZnO, 2.5 eV. Three changes of channel on silica were 0.95 eV off, against 0.57. Six conduction edges by internal photoemission were from 0.4 eV too low to 1.4 eV too high. These figures are from before hydrogen was tethered to the anions in the melt. The channel's gap, which the barrier for electrons subtracts, is unchecked, as are the density, the permittivity and the bonds.", "properties": {}}, "caveats": ["The barriers rest on the dipoles of the film's faces, which the potential and the assumed amount of hydrogen set, and the standard errors leave that out. The potential feels no long-range field, and nothing keeps a film unpolarised. So a stack's barriers are for the film's middle, between faces whose own can differ by 2 eV. An insulator that is grown on a sheet may meet it quite differently, and its screening of the sheet's gap isn't included.", "A stack has a gap if r²SCAN gives it over 0.3 eV at its one k-point. The others are averaged in, and the mean is unsound if they are the majority.", "By our own rule, a cell is partly crystallised if its cations' strongest Bragg peak is over half a perfect crystal's. Glassy ones have 0.15 to 0.4 of it, and some lie between.", "The hybrid's gaps of these glasses can miss those of real films by about 2 eV either way. Silica's is 9.9 eV against a measured 8.9 (Afanas'ev and Stesmans, 2000).", "The quick quench leaves defects in some films, such as molecules of water, or silicon with under four anions."], "caution": "Some of these results are doubtful; see the notes after them.", "this_stack": {"electron_barrier_ev": 2.714, "hole_barrier_ev": 0.291, "r2scan_gap_at_one_k_point_ev": 0.11}, "mean_of_all_stacks": {"electron_barrier_ev": 2.471, "hole_barrier_ev": 0.534, "percent_with_a_gap": 81.25}, "partly_crystallised": true, "strongest_bragg_peak_of_the_cations": 0.974, "closest_pair_across_without_hydrogen": {"atoms": "Se–O", "angstrom": 3.03}, "hydrogens_on_no_anion": 0, "oxygens_with_two_or_more_hydrogens": 1, "quench_ps": 15.6, "structure_from_learned_potential": {"lattice_angstrom": [[11.424, 0.0, 0.0], [-5.712, 9.894, 0.0], [0.0, 0.0, 26.835]], "sites_fractional": [["W", 0.1819, 0.6593, 0.0527], ["Se", 0.8456, 0.3248, 0.99], ["Se", 0.8457, 0.3274, 0.1148], ["W", 0.3442, 0.9916, 0.0525], ["Se", 0.015, 0.6595, 0.9925], ["Se", 0.0108, 0.6587, 0.1121], ["W", 0.1809, 0.1601, 0.0525], ["Se", 0.8452, 0.8277, 0.9904], ["Se", 0.8447, 0.8256, 0.1146], ["W", 0.345, 0.4932, 0.0524], ["Se", 0.0136, 0.161, 0.9922], ["Se", 0.0124, 0.1592, 0.1134], ["W", 0.5108, 0.826, 0.0529], ["Se", 0.1789, 0.4925, 0.9901], ["Se", 0.1793, 0.4932, 0.1149], ["W", 0.5114, 0.3274, 0.0518], ["Se", 0.1791, 0.9933, 0.9907], ["Se", 0.1783, 0.9924, 0.1149], ["W", 0.6783, 0.6599, 0.0521], ["Se", 0.3448, 0.3268, 0.9898], ["Se", 0.346, 0.3272, 0.1147], ["W", 0.8448, 0.9924, 0.053], ["Se", 0.5118, 0.6605, 0.9904], ["Se", 0.512, 0.6597, 0.1144], ["W", 0.68, 0.1608, 0.0528], ["Se", 0.3458, 0.8262, 0.9903], ["Se", 0.3445, 0.8262, 0.1151], ["W", 0.8429, 0.4899, 0.0518], ["Se", 0.5123, 0.159, 0.9904], ["Se", 0.5112, 0.1602, 0.113], ["W", 0.0121, 0.8283, 0.0524], ["Se", 0.6778, 0.493, 0.9899], ["Se", 0.6786, 0.4934, 0.114], ["W", 0.0125, 0.3282, 0.0527], ["Se", 0.6785, 0.9933, 0.992], ["Se", 0.6783, 0.993, 0.1148], ["O", 0.592, 0.8112, 0.4115], ["Ca", 0.0522, 0.8995, 0.8826], ["Ca", 0.2932, 0.9993, 0.3125], ["O", 0.0594, 0.5482, 0.7582], ["O", 0.1699, 0.7617, 0.3328], ["Ca", 0.1135, 0.9933, 0.675], ["Ca", 0.8847, 0.6301, 0.5034], ["O", 0.8538, 0.0685, 0.8899], ["Ca", 0.9025, 0.2178, 0.289], ["O", 0.491, 0.0992, 0.8249], ["O", 0.6867, 0.2842, 0.7304], ["Ca", 0.5986, 0.1564, 0.5397], ["O", 0.5214, 0.0269, 0.3564], ["O", 0.0296, 0.3631, 0.488], ["O", 0.9648, 0.5812, 0.4329], ["Ca", 0.3681, 0.3082, 0.3586], ["Ca", 0.8109, 0.3429, 0.4458], ["O", 0.8295, 0.6808, 0.5842], ["Ca", 0.8833, 0.1287, 0.5021], ["Ca", 0.9599, 0.9178, 0.5592], ["Ca", 0.5969, 0.6544, 0.5391], ["Ca", 0.9967, 0.1195, 0.8242], ["O", 0.8313, 0.8557, 0.8453], ["Ca", 0.522, 0.3696, 0.4791], ["O", 0.9043, 0.4695, 0.6413], ["O", 0.39, 0.6282, 0.5073], ["Ca", 0.1882, 0.7809, 0.7357], ["O", 0.8376, 0.5205, 0.324], ["O", 0.1848, 0.9434, 0.6015], ["Ca", 0.3176, 0.1811, 0.5774], ["O", 0.0849, 0.4794, 0.2721], ["O", 0.2609, 0.7319, 0.6607], ["O", 0.3374, 0.521, 0.7151], ["O", 0.9784, 0.7548, 0.6997], ["O", 0.677, 0.1034, 0.4698], ["Ca", 0.5201, 0.8659, 0.4834], ["Ca", 0.9727, 0.7374, 0.2926], ["Ca", 0.2713, 0.5661, 0.7875], ["Ca", 0.0896, 0.3139, 0.4025], ["Ca", 0.552, 0.048, 0.7488], ["O", 0.7567, 0.5727, 0.793], ["O", 0.4552, 0.7559, 0.2989], ["O", 0.2464, 0.0511, 0.393], ["Ca", 0.0346, 0.2047, 0.6165], ["O", 0.4075, 0.8046, 0.7756], ["Ca", 0.682, 0.299, 0.3308], ["Ca", 0.7027, 0.1321, 0.8646], ["Ca", 0.4695, 0.2557, 0.6925], ["Ca", 0.0916, 0.8174, 0.4073], ["O", 0.8137, 0.3514, 0.838], ["O", 0.6179, 0.4947, 0.6768], ["O", 0.4662, 0.9174, 0.5636], ["Ca", 0.2729, 0.0739, 0.7917], ["Ca", 0.0256, 0.5276, 0.3533], ["Ca", 0.4487, 0.084, 0.4245], ["O", 0.14, 0.2385, 0.333], ["O", 0.5422, 0.2062, 0.6199], ["Ca", 0.3144, 0.3434, 0.8468], ["O", 0.4042, 0.2242, 0.2848], ["Ca", 0.3683, 0.7826, 0.3711], ["O", 0.0556, 0.6603, 0.2294], ["O", 0.5421, 0.7058, 0.6203], ["Ca", 0.7233, 0.0504, 0.3898], ["O", 0.3153, 0.8404, 0.4505], ["Ca", 0.7374, 0.5594, 0.3884], ["Ca", 0.5441, 0.5408, 0.7517], ["Ca", 0.615, 0.8325, 0.807], ["O", 0.4081, 0.3065, 0.7752], ["Ca", 0.1884, 0.2806, 0.7294], ["O", 0.1745, 0.1149, 0.8583], ["Ca", 0.2373, 0.3895, 0.5201], ["Ca", 0.9587, 0.4169, 0.5605], ["Ca", 0.47, 0.7572, 0.6927], ["Ca", 0.3632, 0.8874, 0.8472], ["Ca", 0.6288, 0.746, 0.3318], ["O", 0.2267, 0.5503, 0.3968], ["Ca", 0.1112, 0.4947, 0.675], ["O", 0.9501, 0.0737, 0.4299], ["Ca", 0.8024, 0.8375, 0.4448], ["Ca", 0.1635, 0.1048, 0.4603], ["O", 0.1095, 0.155, 0.5438], ["Ca", 0.6757, 0.9444, 0.5968], ["O", 0.3948, 0.1329, 0.5062], ["Ca", 0.9872, 0.0114, 0.3466], ["Ca", 0.8945, 0.809, 0.7665], ["O", 0.7549, 0.392, 0.5266], ["Ca", 0.1916, 0.1827, 0.2599], ["O", 0.3322, 0.018, 0.7155], ["O", 0.144, 0.8331, 0.8214], ["O", 0.6907, 0.7819, 0.7342], ["O", 0.7848, 0.9943, 0.3165], ["O", 0.5473, 0.8942, 0.8789], ["O", 0.7595, 0.0705, 0.7881], ["O", 0.31, 0.3397, 0.4468], ["O", 0.6101, 0.318, 0.4118], ["O", 0.1411, 0.3418, 0.8063], ["O", 0.0433, 0.0405, 0.7512], ["O", 0.4673, 0.418, 0.5622], ["Ca", 0.4314, 0.5723, 0.4237], ["O", 0.0691, 0.2747, 0.2265], ["O", 0.4861, 0.5806, 0.8304], ["O", 0.8825, 0.7892, 0.3727], ["O", 0.1104, 0.6559, 0.5471], ["Ca", 0.3165, 0.6801, 0.5793], ["O", 0.1848, 0.4428, 0.602], ["Ca", 0.5147, 0.1759, 0.2279], ["O", 0.6837, 0.6061, 0.4717], ["O", 0.8285, 0.1802, 0.5832], ["Ca", 0.3938, 0.4685, 0.635], ["Ca", 0.7523, 0.2322, 0.6543], ["Ca", 0.6896, 0.6313, 0.8658], ["Ca", 0.9097, 0.3108, 0.771], ["Ca", 0.5848, 0.9769, 0.2816], ["O", 0.8933, 0.6674, 0.8926], ["O", 0.7031, 0.201, 0.2617], ["O", 0.9018, 0.9675, 0.6392], ["Ca", 0.1627, 0.6028, 0.467], ["Ca", 0.036, 0.7068, 0.6183], ["Ca", 0.6218, 0.3254, 0.8043], ["Ca", 0.392, 0.968, 0.6362], ["Ca", 0.2771, 0.7385, 0.2568], ["Ca", 0.9495, 0.5746, 0.8279], ["O", 0.6171, 0.9928, 0.676], ["Ca", 0.8295, 0.0223, 0.7118], ["O", 0.8779, 0.2885, 0.3698], ["O", 0.7501, 0.8905, 0.5256], ["Ca", 0.7477, 0.7316, 0.6536], ["Ca", 0.6733, 0.4431, 0.5961], ["O", 0.9792, 0.2585, 0.6963], ["O", 0.0351, 0.8675, 0.487], ["O", 0.0897, 0.968, 0.2831], ["O", 0.2631, 0.232, 0.6578], ["Ca", 0.8223, 0.5185, 0.7108], ["O", 0.5359, 0.5319, 0.3622], ["O", 0.3976, 0.961, 0.2441], ["Ca", 0.242, 0.8948, 0.5212], ["H", 0.0974, 0.4131, 0.251], ["H", 0.022, 0.6491, 0.196], ["H", 0.0432, 0.2749, 0.1926], ["H", 0.0488, 0.5272, 0.2505], ["H", 0.8918, 0.0845, 0.9228], ["H", 0.8266, 0.9241, 0.8675], ["H", 0.5676, 0.8701, 0.9107], ["H", 0.8952, 0.6249, 0.9233]]}, "structure_after_r2scan": {"lattice_angstrom": [[11.424, 0.0, 0.0], [-5.712, 9.894, 0.0], [0.0, 0.0, 26.835]], "sites_fractional": [["W", 0.2013, 0.6253, 0.0562], ["Se", 0.8653, 0.2906, 0.9937], ["Se", 0.8645, 0.2928, 0.1192], ["W", 0.3629, 0.9569, 0.0565], ["Se", 0.0338, 0.6252, 0.9948], ["Se", 0.0312, 0.6235, 0.1163], ["W", 0.2008, 0.124, 0.0568], ["Se", 0.8647, 0.7953, 0.9952], ["Se", 0.8658, 0.7913, 0.1195], ["W", 0.3656, 0.4587, 0.0567], ["Se", 0.033, 0.1251, 0.9961], ["Se", 0.034, 0.1256, 0.1191], ["W", 0.5313, 0.7923, 0.0574], ["Se", 0.1989, 0.4577, 0.9941], ["Se", 0.1998, 0.4595, 0.1191], ["W", 0.5319, 0.2931, 0.056], ["Se", 0.1985, 0.9583, 0.9935], ["Se", 0.1984, 0.957, 0.1199], ["W", 0.6986, 0.6253, 0.0567], ["Se", 0.3649, 0.2923, 0.9939], ["Se", 0.3658, 0.2918, 0.1191], ["W", 0.8644, 0.9587, 0.058], ["Se", 0.5321, 0.6263, 0.9946], ["Se", 0.5321, 0.6251, 0.1192], ["W", 0.7002, 0.1258, 0.0568], ["Se", 0.366, 0.7922, 0.9941], ["Se", 0.3642, 0.7924, 0.1197], ["W", 0.8628, 0.4557, 0.0555], ["Se", 0.5324, 0.1248, 0.9944], ["Se", 0.531, 0.1244, 0.1178], ["W", 0.0325, 0.7937, 0.0563], ["Se", 0.6971, 0.459, 0.9934], ["Se", 0.6988, 0.4582, 0.1187], ["W", 0.0318, 0.2933, 0.057], ["Se", 0.6987, 0.9579, 0.9955], ["Se", 0.6977, 0.9592, 0.1202], ["O", 0.5819, 0.8207, 0.4091], ["Ca", 0.0559, 0.9063, 0.8817], ["Ca", 0.2832, 0.0107, 0.3109], ["O", 0.0577, 0.5554, 0.7576], ["O", 0.1629, 0.7729, 0.3304], ["Ca", 0.1091, 0.0017, 0.6734], ["Ca", 0.8769, 0.6386, 0.502], ["O", 0.8605, 0.0849, 0.8935], ["Ca", 0.8991, 0.2279, 0.2895], ["O", 0.4936, 0.1071, 0.8245], ["O", 0.689, 0.2918, 0.7307], ["Ca", 0.591, 0.1646, 0.5382], ["O", 0.5133, 0.0397, 0.3529], ["O", 0.0224, 0.3716, 0.4864], ["O", 0.9573, 0.5901, 0.431], ["Ca", 0.3588, 0.3189, 0.3571], ["Ca", 0.8033, 0.3525, 0.4451], ["O", 0.8243, 0.6887, 0.5831], ["Ca", 0.8751, 0.1368, 0.5008], ["Ca", 0.953, 0.926, 0.5579], ["Ca", 0.5899, 0.6624, 0.5379], ["Ca", 0.9963, 0.1271, 0.8239], ["O", 0.8363, 0.8648, 0.8479], ["Ca", 0.5137, 0.3782, 0.4779], ["O", 0.9011, 0.4773, 0.6403], ["O", 0.3829, 0.6364, 0.5058], ["Ca", 0.1856, 0.7893, 0.7339], ["O", 0.83, 0.5306, 0.322], ["O", 0.1812, 0.9515, 0.6008], ["Ca", 0.311, 0.1892, 0.5761], ["O", 0.0755, 0.4894, 0.2692], ["O", 0.2583, 0.7394, 0.6603], ["O", 0.3365, 0.5286, 0.715], ["O", 0.9781, 0.7636, 0.6992], ["O", 0.6686, 0.1118, 0.4681], ["Ca", 0.5118, 0.8744, 0.4821], ["Ca", 0.9636, 0.7499, 0.2928], ["Ca", 0.265, 0.5729, 0.7856], ["Ca", 0.0809, 0.3228, 0.4021], ["Ca", 0.5496, 0.0557, 0.7476], ["O", 0.762, 0.5827, 0.7929], ["O", 0.4466, 0.7683, 0.2959], ["O", 0.2366, 0.0616, 0.3904], ["Ca", 0.0286, 0.2125, 0.6151], ["O", 0.4093, 0.8121, 0.7756], ["Ca", 0.6779, 0.3063, 0.3309], ["Ca", 0.7057, 0.1398, 0.8628], ["Ca", 0.4656, 0.2635, 0.6913], ["Ca", 0.0846, 0.8268, 0.4067], ["O", 0.8131, 0.3594, 0.8385], ["O", 0.6158, 0.5022, 0.6767], ["O", 0.4607, 0.9255, 0.5625], ["Ca", 0.2709, 0.0823, 0.7905], ["Ca", 0.0192, 0.538, 0.3524], ["Ca", 0.4398, 0.0935, 0.4228], ["O", 0.1217, 0.2478, 0.3293], ["O", 0.5389, 0.2139, 0.6193], ["Ca", 0.3168, 0.3527, 0.8445], ["O", 0.3885, 0.2329, 0.2824], ["Ca", 0.3603, 0.7925, 0.3698], ["O", 0.0451, 0.6744, 0.2276], ["O", 0.5382, 0.7134, 0.6195], ["Ca", 0.7144, 0.0593, 0.3887], ["O", 0.3075, 0.8507, 0.4484], ["Ca", 0.7268, 0.5677, 0.3868], ["Ca", 0.5421, 0.549, 0.7506], ["Ca", 0.6139, 0.8382, 0.8071], ["O", 0.4085, 0.3141, 0.7746], ["Ca", 0.1846, 0.2885, 0.7281], ["O", 0.1751, 0.1223, 0.8596], ["Ca", 0.2299, 0.3979, 0.5189], ["Ca", 0.9521, 0.4251, 0.5591], ["Ca", 0.4665, 0.7649, 0.6916], ["Ca", 0.365, 0.8953, 0.8453], ["Ca", 0.6204, 0.7571, 0.3308], ["O", 0.219, 0.561, 0.3949], ["Ca", 0.1062, 0.5022, 0.6732], ["O", 0.9418, 0.0821, 0.428], ["Ca", 0.7943, 0.8462, 0.4436], ["Ca", 0.1557, 0.1133, 0.4594], ["O", 0.1036, 0.163, 0.5426], ["Ca", 0.669, 0.952, 0.5954], ["O", 0.3874, 0.1413, 0.5044], ["Ca", 0.9777, 0.0206, 0.3458], ["Ca", 0.8947, 0.8183, 0.7652], ["O", 0.7486, 0.4004, 0.5253], ["Ca", 0.1776, 0.1929, 0.2579], ["O", 0.3329, 0.0257, 0.7157], ["O", 0.1456, 0.8408, 0.8214], ["O", 0.6902, 0.7895, 0.7347], ["O", 0.7748, 0.0039, 0.3148], ["O", 0.5486, 0.9056, 0.8805], ["O", 0.7627, 0.0777, 0.789], ["O", 0.3005, 0.3483, 0.4442], ["O", 0.6016, 0.328, 0.4097], ["O", 0.1416, 0.3491, 0.8059], ["O", 0.0462, 0.0491, 0.752], ["O", 0.4618, 0.4259, 0.5611], ["Ca", 0.4228, 0.5817, 0.4228], ["O", 0.0532, 0.2792, 0.2217], ["O", 0.4934, 0.5888, 0.8318], ["O", 0.874, 0.7975, 0.3704], ["O", 0.1048, 0.664, 0.5459], ["Ca", 0.3104, 0.6881, 0.5781], ["O", 0.1803, 0.4504, 0.6011], ["Ca", 0.5053, 0.1905, 0.2276], ["O", 0.6755, 0.6145, 0.4696], ["O", 0.8235, 0.1877, 0.5821], ["Ca", 0.3883, 0.4762, 0.6337], ["Ca", 0.7472, 0.2401, 0.6526], ["Ca", 0.6966, 0.6379, 0.8639], ["Ca", 0.9054, 0.3179, 0.7691], ["Ca", 0.5776, 0.9883, 0.2789], ["O", 0.9002, 0.6722, 0.8963], ["O", 0.696, 0.2129, 0.2588], ["O", 0.8995, 0.9752, 0.639], ["Ca", 0.1551, 0.6118, 0.4659], ["Ca", 0.0303, 0.715, 0.6168], ["Ca", 0.6215, 0.3329, 0.8033], ["Ca", 0.3868, 0.9759, 0.6349], ["Ca", 0.2644, 0.7492, 0.2562], ["Ca", 0.951, 0.5821, 0.827], ["O", 0.6164, 0.0006, 0.6758], ["Ca", 0.8256, 0.0298, 0.7106], ["O", 0.8686, 0.2984, 0.3683], ["O", 0.7439, 0.8987, 0.5242], ["Ca", 0.7429, 0.7394, 0.6524], ["Ca", 0.6674, 0.4513, 0.5949], ["O", 0.9772, 0.2657, 0.6959], ["O", 0.0283, 0.876, 0.4856], ["O", 0.08, 0.9789, 0.281], ["O", 0.2606, 0.2394, 0.6572], ["Ca", 0.8202, 0.5272, 0.7095], ["O", 0.5267, 0.5423, 0.3603], ["O", 0.3894, 0.9726, 0.2392], ["Ca", 0.2353, 0.9032, 0.5201], ["H", 0.0855, 0.4238, 0.2472], ["H", 0.984, 0.6442, 0.2], ["H", 0.005, 0.2737, 0.1917], ["H", 0.0379, 0.5378, 0.2491], ["H", 0.9196, 0.1181, 0.9218], ["H", 0.8311, 0.9319, 0.8702], ["H", 0.5724, 0.8761, 0.9103], ["H", 0.9032, 0.6185, 0.9232]]}, "definitions": "The barrier for holes is the channel's valence edge less the insulator's, and that for electrons is the insulator's conduction edge less the channel's. By our own rule, the glass's valence edge passes over one filled level for every 20 anions, which in oxides usually puts it 0.2 to 0.7 eV under the highest, and with nitrogen can put it further. Its conduction edge passes over up to as many empty levels that are spread over fewer than ten atoms.", "notes_on_the_results": {"caveats": ["Half or more of this design's stacks partly crystallised, so its mean barriers aren't those of a wholly amorphous insulator."]}, "run_times": ["r²SCAN and HSE06 on the channel in our DFT code, 2 runs (3 to 12 atoms): 24 to 45 s each on 16 vCPUs (AMD EPYC, Intel Xeon).", "melt, quench and vibrations of the glass with PET-MAD, 6 runs (112 atoms): 1,870 to 2,284 s each on 4 vCPUs (AMD EPYC).", "r²SCAN relaxation of the glass in our DFT code, 6 runs (112 atoms): 133 to 741 s each on 16 vCPUs (AMD EPYC).", "levels of the glass in our DFT code, once with HSE06 and twice with dielectric-dependent PBE0, 6 runs (112 atoms): 326 to 710 s each on 16 vCPUs (AMD EPYC, Intel Xeon).", "melt and quench of the film with PET-MAD, 16 runs (144 atoms): 1,936 to 2,620 s each on 4 vCPUs (AMD EPYC).", "relaxation of the sheet on the film with PET-MAD and D3, 16 runs (180 atoms): 167 to 619 s each on 4 vCPUs (AMD EPYC, Intel Xeon).", "r²SCAN+rVV10 relaxation of the stack in our DFT code, 16 runs (180 atoms): 101 to 288 s each on 16 vCPUs (AMD EPYC, Intel Xeon)."]}